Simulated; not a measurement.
{"formula": "FeF3", "space_group": "C2/m", "property": "effective masses", "method": {"name": "r²SCAN+U+rVV10 without spin–orbit coupling or phonons, as the bare bands' conductivity masses, averaged over each edge's carriers at 300 K", "program": "The DFT code and BoltzTraP2 26.3.1"}, "notes": ["The layers lie in the ab plane.", "A carrier's mass is the harmonic mean over directions.", "The distance to the next band is the least at one k-point, among the states within 0.1 eV of the edge.", "The moments are held in their order, which a real crystal may have lost at 300 K. Another order, even of nearly the same energy, can halve or double a heavy mass.", "Values are capped at 50 mₑ. A heavier mass is only rough, and the interpolation's noise can make it far too light.", "These masses can depend strongly on the U, and with the same U two codes differed by a quarter in one of our tests. Real carriers in such a crystal may hop as small polarons, which are left out.", "Coordinates of k are in the reciprocal axes of the conventional cell.", "The remaining notes are on the crystal's structure and ground state.", "In our tests on five chlorides and bromides, the gap in r²SCAN with a U was up to 1.5 eV too narrow. We have tested no fluoride, whose gap may be several eV too narrow.", "r²SCAN+U+rVV10 can choose the wrong magnetic order, or give one to a crystal that really has none."], "caution": "Some of these results are doubtful; see the notes after them.", "values": {"electron_mass_mₑ": 46, "electron_masses_by_direction_mₑ": {"along [10−1]": 31, "along b": "over 50", "at 6° from [101]": "over 50"}, "electron_mass_within_layers_mₑ": 44, "electron_density_of_states_mass_mₑ": 23, "effective_density_of_conduction_states_at_300_K_per_cm3": 2.8e+21, "conduction_bottom_at": "zone-boundary point k = (0, 0, 0.5)", "distance_to_the_next_conduction_band_of_its_spin_eV": 0.01, "hole_mass_mₑ": 9.2, "hole_masses_by_direction_mₑ": {"at 9° from [101]": 4.0, "along b": 18, "at 2° from [10−1]": "over 50"}, "hole_mass_within_layers_mₑ": 15, "hole_density_of_states_mass_mₑ": 19, "effective_density_of_valence_states_at_300_K_per_cm3": 2.1e+21, "valence_top_at": "near k = (0.24, 1, −0.23)", "distance_to_the_next_valence_band_of_its_spin_eV": 0.01}, "structure": {"cell": {"a": 5.285, "b": 9.118, "c": 4.707, "beta": 111.55}, "sites": [["Fe", "4g", 0, 0.1664, 0], ["F", "4i", 0.1968, 0, 0.238], ["F", "8j", 0.2361, 0.1876, 0.7673]], "relaxed_in": "r²SCAN+U+rVV10 (U = 2.5 eV on Fe)", "starting_structure": "a calculated one from the Open Quantum Materials Database"}, "ground_state": {"method": "r²SCAN+U+rVV10", "program": "dft", "energy_above_hull_meV_per_atom": 120, "magnetic_order": "antiferromagnetic"}, "notes_on_the_results": {"notes": ["Electrons, whose edge lies at the zone-boundary point k = (0, 0, 0.5): 31.1 mₑ along [10−1], 52 along b and 75 at 6° from [101], with a harmonic mean of 46.4. Within the layers the mass runs from 37.6 mₑ along a to 52 along b, with a harmonic mean of 43.7, or 42.9 with the heavier counted as 50. Their density-of-states mass, with all bands and valleys, is 23.4 mₑ. At the edge's own wavevector, the next band of its spin lies 0.11 eV higher. Among the states within 0.1 eV of the edge, that vertical distance falls to about 0.01 eV.", "Holes, whose edge lies at a point near k = (0.24, 1, −0.23): 3.98 mₑ at 9° from [101], 18.5 along b and 52 at 2° from [10−1], with a harmonic mean of 9.24. Within the layers the mass runs from 12.7 mₑ along a to 18.5 along b, with a harmonic mean of 15.1. Their density-of-states mass, with all bands and valleys, is 18.9 mₑ. At the edge's own wavevector, the next band of its spin lies 0.20 eV lower. Among the states within 0.1 eV of the edge, that vertical distance falls to about 0.01 eV.", "The remaining notes are on the crystal's structure and ground state.", "The crystal lies 120 meV per atom above another structure of this formula, a measured one (COD 1000476) in space group R-3c."], "on_the_method": {"known_error": "We have no test on magnets or on bands as narrow as its electrons' and holes', whose masses depend strongly on the functional and the U, and whose real carriers often hop as small polarons."}}, "run_times": {"this_property": ["r²SCAN+U+rVV10 single point with band energies, 6 runs (8 atoms, 336 k-points, spin-polarised): from 7 s (bands at 1 k-point) to 54 s (bands at 320 k-points) on 16 vCPUs, summing to 2.5 min.", "BoltzTraP2, band interpolation and Boltzmann transport (8 atoms, 10 bands, 437 irreducible k-points): 15 s on 4 vCPUs (AMD EPYC).", "Together these used 41 vCPU-minutes."]}}